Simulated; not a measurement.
{"formula": "Hg3Te2S", "space_group": "Cmc2_1", "property": "Seebeck coefficient against doping and temperature", "of": {"carriers": "holes"}, "method": {"name": "Boltzmann equation at a constant relaxation time, on HSE06's bands with spin–orbit coupling, as our own script fitted them to its levels and r²SCAN's", "program": "The DFT code and BoltzTraP2 26.3.1", "known_error": "In our tests on five undoped semimetals at 300 K, it had the wrong sign in two, and missed the measured coefficients by 8 to 79 μV/K, while it gave another, Fe₂VAl, a false gap of about 1 eV. In later tests with the DFT code on ScAs and WSi₂, whose bands overlap by over 1 eV, it had the right signs, and missed their small coefficients by up to 7 μV/K. In our tests on 16 doped crystals with gaps under 1 eV in r²SCAN, it missed 66 measured coefficients by 20 μV/K in the median, and nine in ten by under 70."}, "notes": ["BoltzTraP2 interpolated the bands from 99 k-points that symmetry leaves distinct, and misses further points near the edges by about 3 meV.", "The undoped values hang on the gap, and the coefficient above all on the assumption that electrons and holes have the same relaxation time.", "Each mass is that of one parabolic band with as many holes and the same conductivity or Seebeck coefficient. Those are of the holes alone, and count the undoped crystal's own among them.", "The values without an axis are for grains of all orientations side by side.", "While one sign of carrier conducts, the coefficient depends on how the relaxation time changes with energy, and not on its length. The second set of values has scattering in proportion to the density of states, which in doped crystals missed measurements by more, nearly always falling short, and sometimes had the wrong sign.", "Doping only moves the Fermi level in the static crystal's bands, which is crude at 10²¹ per cm³. Phonon drag and polarons are left out, and whether the crystal can be so doped or so heated isn't calculated."], "caution": "Some of these results are doubtful; see the notes after them.", "values": {"seebeck_coefficient_microvolt_per_K": null}, "structure": {"cell": {"a": 13.4, "b": 7.676, "c": 7.326}, "sites": [["Hg", "4a", 0, 0.1489, 0], ["Hg", "8b", 0.1555, 0.3214, 0.455], ["Te", "8b", 0.1626, 0.328, 0.8419], ["S", "4a", 0, 0.1563, 0.3481]], "relaxed_in": "r²SCAN+rVV10", "starting_structure": "a calculated one from the Alexandria database"}, "ground_state": {"method": "r²SCAN+rVV10", "program": "dft", "energy_above_hull_meV_per_atom": 28, "magnetic_order": "none"}, "notes_on_the_results": {"notes": ["The fit to HSE06's levels misses by more than our check allows. So the figures are only a guide, and aren't counted as this crystal's values.", "The bands are r²SCAN's, corrected by a fit to HSE06's own levels at 62 k-points. Near the edges the fit misses a point that is left out of it by about 34 meV, on average.", "The bands have a gap of 0.03 eV, against next to no gap or overlap in r²SCAN with spin–orbit coupling. A narrow gap or an overlap can change much with the method, and these results with it.", "Within 0.3 eV of their top, the valence bands have maxima at a point near k = (0, 0, 0.04) (2 valleys) and at Γ (one valley, 0.17 eV lower). Here k is in the reciprocal axes of the conventional cell. Near the valence band's top the fit misses one of HSE06's own levels by 142 meV, so a valley there may be only the fit's, and the holes' masses and coefficients may be well off. Near the conduction band's bottom the fit misses one of HSE06's own levels by 26 meV. Valleys with a barrier of under 15 meV between them count as one.", "If the real crystal has a gap, even HSE06 may leave it too narrow or closed, since the structure was relaxed without one, which can move the bonds that set it.", "The undoped crystal's own electrons and holes change the coefficient by 10 μV/K or more up to 10¹⁹ per cm³ at 300 K, up to 10¹⁹ at 600 K and up to 10²⁰ at 900 K, and the second set's often at heavier doping and lower temperature too. Those values, of which some even have their sign reversed, hang on the gap, and on giving electrons and holes the same relaxation time.", "The highest power factor is sought among the dopings of 10¹⁷ to 10²¹ per cm³ that give the coefficient the carriers' own sign, and leave the Fermi level within 0.5 eV of the gap. At 300 K its coefficient is under 100 μV/K in size, so the carriers' own conduction of heat would leave a poor thermoelectric.", "The remaining notes are on the crystal's structure and ground state.", "The ground state's bands, in r²SCAN+rVV10, touch or overlap only slightly, and that functional can close a real gap."]}, "run_times": {"this_property": ["r²SCAN single point (12 atoms, 36 k-points): 16 s on 4 vCPUs (AMD EPYC).", "r²SCAN single point (12 atoms, 240 k-points): 17 s on 16 vCPUs (AMD EPYC).", "r²SCAN single point with band energies, 2 runs (12 atoms, 120 k-points): 30 s (bands at 122 k-points) and 47 s (bands at 357 k-points) on 16 vCPUs (AMD EPYC).", "r²SCAN single point with band energies, 2 runs (12 atoms, 120 k-points): 30 s (bands at 7 k-points) and 36 s (bands at 11 k-points) on 4 vCPUs (AMD EPYC).", "r²SCAN+SOC single point with band energies, 5 runs (12 atoms, 144 k-points): from 47 s (bands at 8 k-points) to 83 s (bands at 64 k-points) on 16 vCPUs (AMD EPYC), summing to 5.2 min.", "Gaussian-process model of a hybrid's correction to the bands, 5 runs: 1 to 2 s each on 4 vCPUs (AMD EPYC), summing to 9 s.", "HSE06+SOC single point with band energies, 9 runs (12 atoms, 3×3×3 k-mesh, bands at 6 k-points, light settings): 2.2 to 2.7 min each on 32 vCPUs (AMD EPYC), summing to 22 min.", "BoltzTraP2, band interpolation and Boltzmann transport (12 atoms, 10 bands, 99 irreducible k-points): 8 s on 4 vCPUs (AMD EPYC).", "BoltzTraP2, band interpolation and search for valleys (12 atoms, 10 bands, 99 irreducible k-points): 6 s on 4 vCPUs (AMD EPYC).", "Together these used 14 vCPU-hours."]}}